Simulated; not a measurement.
{"formula": "Sr2RhIr3As4", "space_group": "P-4m2", "property": "plasma frequency and Fermi velocity", "method": {"name": "r²SCAN", "program": "The DFT code and BoltzTraP2 26.3.1", "known_error": "In our tests on 28 metals, its plasma frequencies missed the measured ones by 13% in the median and were mostly too high, most of all in the magnets Fe and FeSn, at 1.7 and 2.6 times the measured."}, "notes": ["BoltzTraP2 interpolated the bands from 276 irreducible k-points. The sums over the Fermi surface are at 300 K, without spin–orbit coupling. The plasma frequency is Drude's, unscreened. All electrons are taken to have one mean free path λ, which isn't calculated. Correlations that make electrons heavier are left out.", "These are the figures of the magnetic order that is given, and can change much with that order."], "caution": "The crystal's structure or ground state is in some doubt; see the notes after the results.", "structure": {"cell": {"a": 4.357, "c": 9.911}, "sites": [["Sr", "2g", 0, 0.5, 0.257], ["Rh", "1a", 0, 0, 0], ["Ir", "1b", 0.5, 0.5, 0], ["Ir", "2g", 0, 0.5, 0.6159], ["As", "1c", 0.5, 0.5, 0.5], ["As", "1d", 0, 0, 0.5], ["As", "2g", 0, 0.5, 0.867]], "relaxed_in": "r²SCAN", "starting_structure": "a calculated one from the Alexandria database"}, "values": {"plasma_frequency_eV": 3.56, "rms_fermi_velocity_1e5_m_per_s": 4.67, "resistivity_times_mean_free_path_1e-16_ohm_m2": 19.5, "lowest_plasma_frequency_eV": 1.4, "highest_plasma_frequency_eV": 4.24, "resistivity_times_mean_free_path_along_best_axis_1e-16_ohm_m2": 13.7, "resistivity_times_mean_free_path_along_worst_axis_1e-16_ohm_m2": 122, "spin_polarisation_of_current_percent": -4}, "ground_state": {"method": "r²SCAN", "program": "dft", "energy_above_hull_meV_per_atom": 43, "magnetic_order": "ferromagnetic", "kind_of_order_is_decided_in_this_method": false}, "notes_on_the_results": {"notes": ["The plasma frequency is 4.24 eV in the ab plane and 1.40 along c, with a root mean square of 3.56.", "The resistivity times λ is 13.7 × 10⁻¹⁶ Ω m² in the ab plane and 122 along c, with a harmonic mean of 19.5.", "The mean plasma frequency is 2.47 eV for the majority spin and 2.56 eV for the minority spin, which add in squares. In these sums the two spins have 0.26 and 0.16 states per eV and atom, with root-mean-square velocities of 4.10 and 5.49 × 10⁵ m/s. With one relaxation time, the current's spin polarisation is 4%, in favour of the minority spin.", "The remaining notes are on the crystal's structure and ground state.", "The magnetic order is undecided, since the lowest states are too close to rank with confidence. DFT often gives a metal weak moments that the real one lacks, so this one's may not be real."]}, "run_times": {"this_property": ["r²SCAN single point with band energies, 5 runs (10 atoms, 512 k-points, spin-polarised): from 27 s (bands at 126 k-points) to 71 s (bands at 320 k-points) on 16 vCPUs (AMD EPYC), summing to 4.2 min.", "BoltzTraP2, band interpolation and Boltzmann transport, 3 runs (10 atoms, 16 bands): from 5 s (50 irreducible k-points) to 8 s (276 irreducible k-points) on 4 vCPUs (AMD EPYC), summing to 20 s.", "Together these used 69 vCPU-minutes."]}}